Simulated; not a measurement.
{"formula": "RbCrVS3", "space_group": "P2_1/m", "property": "magnetic ordering temperature, exchange couplings and magnons", "method": {"name": "r²SCAN linear response, with a classical Monte Carlo", "program": "The DFT code and UppASD 6.0.2"}, "notes": ["The spins are turned slightly, with all the electrons free to relax, and the energy is mapped on E = −Σ J e·e over pairs of unit vectors, so a positive J favours parallel spins.", "The Curie–Weiss temperature is much rougher than an ordering temperature, and can have the wrong sign where couplings compete.", "A coupling's neighbours are the number of such pairs that an atom of its first site has, on average.", "The remaining notes are on the crystal's structure and ground state.", "A non-collinear magnetic order, of which none was calculated, may be lower.", "r²SCAN can choose the wrong magnetic order, or give one to a crystal that really has none."], "caution": "Some of these results are doubtful; see the notes after them.", "structure": {"cell": {"a": 8.368, "b": 3.566, "c": 9.468, "beta": 112.5}, "sites": [["Rb", "2e", 0.0018, 0.25, 0.2584], ["Cr", "2e", 0.5622, 0.25, 0.3971], ["V", "2e", 0.5002, 0.25, 0.8636], ["S", "2e", 0.2579, 0.25, 0.6273], ["S", "2e", 0.3219, 0.25, 0.0048], ["S", "2e", 0.6475, 0.25, 0.675]], "relaxed_in": "r²SCAN", "starting_structure": "a calculated one from the Alexandria database"}, "values": {"neel_temperature_K": 306, "mean_field_temperature_K": 822, "curie_weiss_temperature_K": -790, "model_keeps_the_order": true, "magnon_bandwidth_meV": null, "mean_spins_with_what_they_induce_μB": {"Cr": 3.26, "V": 1.58}, "chief_couplings": [{"pair": "Cr–V", "distance_Å": 2.93, "neighbours": 2, "spins": "opposed", "J_meV": -58.8}, {"pair": "Cr–V", "distance_Å": 4.64, "neighbours": 1, "spins": "parallel", "J_meV": -16.4}, {"pair": "Cr–V", "distance_Å": 5.83, "neighbours": 2, "spins": "opposed", "J_meV": -5.2}, {"pair": "Cr–Cr", "distance_Å": 3.1, "neighbours": 2, "spins": "opposed", "J_meV": -74.1}, {"pair": "Cr–Cr", "distance_Å": 3.57, "neighbours": 2, "spins": "parallel", "J_meV": 1.3}, {"pair": "Cr–Cr", "distance_Å": 8.67, "neighbours": 2, "spins": "parallel", "J_meV": 0.08}, {"pair": "V–V", "distance_Å": 3.14, "neighbours": 2, "spins": "parallel", "J_meV": 29.9}, {"pair": "V–V", "distance_Å": 3.57, "neighbours": 2, "spins": "parallel", "J_meV": -49.3}, {"pair": "V–V", "distance_Å": 5.94, "neighbours": 2, "spins": "parallel", "J_meV": 10.8}]}, "ground_state": {"method": "r²SCAN", "program": "dft", "energy_above_hull_meV_per_atom": 41, "magnetic_order": "antiferromagnetic"}, "notes_on_the_results": {"notes": ["In this calculation it is an insulator, with a gap of 0.12 eV. That is judged on a k-mesh, between whose points so narrow a gap may close.", "All of one atom's couplings add up to: Cr +270, V +95.2 meV. In such a sum each counts as positive where it favours this order. The model fades them out between 7 and 14 Å, and each sum is of the faded ones, though the chief couplings are given whole. In the model, parallel spins lie 189 meV per spin above this order, with the structure held.", "This order isn't quite stable in the model, but cooling it in UppASD finds nothing that is lower by a thousandth of its energy. But the DFT code, with all the couplings that its k-mesh gives and none faded out, warned that the order is unstable. So it is doubtful that the order holds, though the model keeps it.", "In one direction its order has next to no stiffness, since its layers or chains are hardly coupled or since couplings cancel, and a lone layer or chain of such spins never quite orders. So the Monte Carlo's figure is only an estimate: the temperature at which the order spreads across the finite sample that was simulated, or across one of its layers. Whether and where the real crystal orders would depend on its anisotropy and on quantum fluctuations, which are left out. Couplings that oppose this order cancel 31% of those that favour it. The Monte Carlo's figure is sensitive to errors in that share.", "Since this order isn't stable in the model, it has no magnons.", "The response is on a k-mesh of 60 points, with a smearing of 0.05 eV. The DFT code warned that this smearing is too wide for a gap on that mesh, so the couplings may be far from those at 0 K. The DFT code warned that this mesh is coarse for partly filled bands, so the couplings may be far off.", "With the same couplings, quantum spins that all had one S would have mean-field and Curie–Weiss temperatures (S + 1)/S times as large as these classical ones. But the model's moments differ in size, and if the real spins do too, no such factor holds.", "For Cr, Mn, Fe and Ni, r²SCAN's couplings are usually too strong (judging by Alaei et al., arXiv:2504.15764). Classical spins order too low, which partly hides that in the temperature.", "The remaining notes are on the crystal's structure and ground state.", "Against the structure on which the magnetic orders were first compared, the lowest one's relaxation strains the crystal by up to 2.1% and shifts atoms by up to 0.08 Å.", "Calculated moments can open a gap as narrow as this crystal's in one that is really a metal, as r²SCAN's do in TaSe₂, though a real gap may also be wider."]}, "run_times": {"this_property": ["r²SCAN single point (24 atoms, 30 k-points, spin-polarised, light settings): 16 s on 16 vCPUs (Intel Xeon).", "r²SCAN single point with exchange couplings (24 atoms, 60 k-points, spin-polarised): 18 min on 16 vCPUs (Intel Xeon).", "UppASD, classical Heisenberg Monte Carlo temperature scan with the model's ground state (8 spins and 672 couplings per cell, supercells of some thousands of spins): 3.6 min on 2 vCPUs (AMD EPYC).", "Together these used 5.1 vCPU-hours."]}}